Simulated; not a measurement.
{"formula": "EuTiO3", "space_group": "Pm-3m", "property": "relaxed structure and ground state", "method": {"name": "PBE+D3", "program": "dft", "in_general": "The crystal is relaxed with density functional theory in a plane-wave PAW code, using PBE+D3, with spin. That is PBE, a GGA functional, with the D3(BJ) correction for dispersion forces. DFT starts from a learned potential's guess (PET-MAD or PET-OMat) where that lies near the starting structure, and from the starting structure too where the guess goes far. A few collinear magnetic orders are tried wherever a moment survives, and the relaxation keeps the starting symmetry unless such an order lowers it. All this is at 0 K, for perfectly ordered crystals, without zero-point energy, spin–orbit coupling or a Hubbard U.", "caveats": ["The ground state's runs didn't search the filling of the open d or f shell, so a state of lower energy, perhaps with a gap, may have been missed."]}, "caution": "Some of these results are doubtful; see the notes after them.", "structure": {"cell": {"a": 3.899}, "sites": [["Eu", "1a", 0, 0, 0], ["Ti", "1b", 0.5, 0.5, 0.5], ["O", "3c", 0, 0.5, 0.5]], "relaxed_in": "PBE+D3", "starting_structure": "a measured one from the Crystallography Open Database", "before_relaxation": {"space_group": "Pm-3m", "cell": {"a": 3.905}, "sites": [["Eu", "1a", 0, 0, 0], ["Ti", "1b", 0.5, 0.5, 0.5], ["O", "3c", 0, 0.5, 0.5]]}}, "values": {"volume_Å3_per_atom": 11.85, "density_g_per_cm3": 6.94, "formation_energy_eV_per_atom": -3.223, "band_gap_eV": 0.0, "magnetic_order": "antiferromagnetic", "net_spin_moment_μB_per_formula_unit": 0.0, "largest_atomic_spin_moment_μB": 6.62}, "measured": ["Measured at an unlisted temperature: a = 3.905 Å (Brous et al., Acta Crystallographica 6, 67, 1953; COD 2310755). The relaxed volume is 0.5% smaller."], "notes_on_the_results": {"notes": ["Relaxed EuTiO₃: space group Pm-3m, 5 atoms in the primitive cell, 11.85 Å³ per atom, 6.94 g/cm³", "Neighbours: Eu has 12 O at 2.76 Å [EuO₁₂ cuboctahedron]. Ti has 6 O at 1.95 Å [TiO₆ octahedron]. O has 2 Ti at 1.95 Å (180° apart) and 4 Eu at 2.76 Å. The shortest Eu–Ti distance is 3.38 Å, Eu–Eu 3.90 Å and Ti–Ti 3.90 Å.", "Formation energy: −3.223 eV per atom, from bcc Eu (space group Im-3m, antiferromagnetic in PBE+D3), ω-Ti (space group P6/mmm; PBE+D3 puts this form 15 meV per atom lower than hcp Ti) and O₂ molecules.", "Magnetism: antiferromagnetic, with no net moment. Spins are opposed in all of the Eu–Eu pairs at 3.90 Å and in none at 5.51 Å. The spins form alternating (111) layers, 2.3 Å apart. The pairs that O bridges at over 140° are Eu–O–Eu at 5.51 Å (180°), all parallel. The moments within atomic spheres, whose radii are about 0.4 of each atom's shortest bond and so grow with it, are Eu ±6.62 μB.", "This is the lowest state found from 16 collinear starts. On the structure relaxed from parallel spins, rougher runs with fewer k-points give the states these energies in meV per Eu, by the share of Eu–Eu pairs that are opposed: this order (all at 3.90 Å and none at 5.51 Å), −4.7; parallel, 0; 1/3 at 3.90 Å and 2/3 at 5.51 Å, +5.1; 2/3 at 3.90 Å and 2/3 at 5.51 Å, +6.3. With the full k-points, and relaxed only where that promised a gain, this state lies 5.6 meV per Eu below parallel spins. This order promised next to none, so its structure is the one to which the parallel start relaxed.", "Band gap (PBE+D3): none, as the valence and conduction bands overlap, by at least 0.03 eV. The density of states at the Fermi level, averaged over about 0.1 eV, is 0.52 per eV per atom. But PBE puts europium's filled 4f states too high, which often closes a gap. The electrons here nearly fill whole bands, so the real crystal may well be a semiconductor."], "on_the_method": {"caveats": ["The density of states at the Fermi level, averaged over about 0.1 eV, is 0.52 per eV per atom. But PBE puts europium's filled 4f states too high, which often closes a gap."]}}, "run_times": {"this_calculation": ["PBE+D3 single point, 26 runs (spin-polarised): from 4 s (5 atoms, 128 k-points) to 19 s (20 atoms, 108 k-points, light settings) on 4 vCPUs, summing to 3.0 min.", "PBE+D3 relaxation (5 atoms, 686 k-points, spin-polarised, 5 steps): 7 s on 4 vCPUs (Intel Xeon).", "PBE+D3 single point with band energies (10 atoms, 9×9×9 k-mesh, bands at 72 k-points, spin-polarised): 20 s on 4 vCPUs (Intel Xeon).", "s-dftd3, D3 dispersion energies at several volumes (5 atoms): 1 s on 4 vCPUs (Intel Xeon).", "Together these used 14 vCPU-minutes."]}}